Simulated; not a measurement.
{"formula": "MgMoO4", "space_group": "C2/m", "property": "point defect", "of": {"defect": "O vacancy", "site": ["O", "8j", 0.1419, 0.3555, 0.6084]}, "method": {"name": "HSE06 supercell at one k-point, with the atoms held where r²SCAN left them after a search in PBEsol, and corrected for its size", "program": "VASP 6.6.1, with our DFT code for the band gap and the permittivities, and pydefect 0.10.1 for the correction", "known_error": "Seven anion vacancies' levels were 0.5 eV from measured ones on average."}, "notes": ["Only the nearest neighbours are listed, so longer bonds may be left out.", "In such a compound of Mo, HSE06's gap may be too wide as well as too narrow, and the levels' depths err with it.", "The remaining notes are on the crystal's structure and ground state.", "In a wide-gap oxide of Ti, V, Nb, Ta, Mo or W, the gap in r²SCAN is typically 0 to 15% below the measured edge of absorption, by our tests."], "caution": "Some of these results are doubtful; see the notes after them.", "values": {"host_band_gap_eV": 5.2, "stable_charges": [2, 1, 0], "transition_levels": [{"charges": "+2/+1", "above_valence_band_eV": 2.86, "below_conduction_band_eV": 2.34}, {"charges": "+1/0", "above_valence_band_eV": 3.51, "below_conduction_band_eV": 1.68}]}, "structure": {"cell": {"a": 10.289, "b": 9.276, "c": 7.042, "beta": 107.12}, "sites": [["Mg", "4g", 0, 0.1793, 0], ["Mg", "4i", 0.201, 0, 0.3579], ["Mo", "4h", 0, 0.2496, 0.5], ["Mo", "4i", 0.2697, 0, 0.905], ["O", "4i", 0.1407, 0, 0.0392], ["O", "4i", 0.1995, 0, 0.6453], ["O", "8j", 0.0417, 0.1527, 0.3037], ["O", "8j", 0.1343, 0.3441, 0.0282], ["O", "8j", 0.1419, 0.3555, 0.6084]], "relaxed_in": "r²SCAN", "starting_structure": "a measured one from the Crystallography Open Database"}, "ground_state": {"method": "r²SCAN", "program": "our DFT code", "energy_above_hull_meV_per_atom": 0, "magnetic_order": "none"}, "notes_on_the_results": {"notes": ["Charges from +2 to −2 were calculated, in a supercell of 96 atoms whose images lie 10.6 Å apart. There, at one mean-value k-point, away from Γ, VASP relaxed 16 defect structures with PBEsol, and then, with r²SCAN, the best at each charge that the defect held. A relaxation stops, often at its first step in the second functional, once it is predicted to gain under 4 meV more in the first or 8 meV in the second, and that gain is counted. One that runs out of steps may have up to 50 meV left. The size correction (after Kumagai and Oba) uses a static permittivity of 6.8 to 7.3 by axis. Of three sites it is on the one that is lowest at a charge of +2, by 1.17 and 1.91 eV in PBEsol. Its other charges were started only there, and on another site its levels may differ. Of the five sites that O has, only three were calculated.", "VASP then ran HSE06 on three of the defect's structures and on the perfect cell, with the atoms held. Those are the states that were stable in r²SCAN or might become so, and the hybrid hasn't tested any other charge. The valence-band top is the perfect cell's highest level, moved by r²SCAN's step from its k-point to the true top, and the gap of 5.2 eV is HSE06's by our DFT code.", "As the Fermi level rises through the gap, the defect's charge goes from +2 to +1, then 0. (+2/+1) lies 2.86 eV above the valence-band top and 2.34 eV below the conduction-band bottom. (+1/0) lies 3.51 eV above the valence-band top and 1.68 eV below the conduction-band bottom. No negative state was found to be stable in the gap.", "Counting from the valence-band top, the study from r²SCAN's energies, in the same gap, has (+2/+1) at 2.81 eV; (+1/0) at 3.47 eV.", "At a charge of +2, its nearest Mo (at first 1.74 Å away) moves about 0.95 Å outwards, and its nearest Mg (at first 2.06 Å away) moves about 0.2 Å outwards. At a charge of +1, with one unpaired electron and 67% of the atoms' spin on one Mo, one Mo atom nearby moves 1.0 Å away from the site, and then has 4 O at 1.72 to 1.98 Å. At a charge of 0, one Mo atom nearby moves 1.1 Å away from the site, and then has 4 O at 1.72 to 1.98 Å.", "At a charge of +2, HSE06 leaves a force of 0.7 eV/Å, net of any in the perfect cell, on an atom, so that state might gain up to some tenths of an eV by relaxing."]}, "run_times": {"this_property": ["Our DFT code, r²SCAN single point (24 atoms, 36 k-points): 21 s on 4 vCPUs (Intel Xeon Platinum 8259CL).", "Our DFT code, HSE06 single point with band energies (24 atoms, 18 k-points, bands at 5 k-points): 87 s on 16 vCPUs (AMD EPYC).", "Our DFT code, r²SCAN single point with band energies (24 atoms, 75 k-points, bands at 4 k-points): 7 s on 16 vCPUs (AMD EPYC).", "Our DFT code, r²SCAN DFPT Γ-point phonons, permittivity and Born charges with their ground state (24 atoms, 36 k-points, further k-points of its own for the field's response): 3.5 min on 4 vCPUs (Intel Xeon Platinum 8375C).", "pydefect, finite-size charge corrections, 16 runs: 2 to 4 s each on 4 vCPUs, summing to 40 s.", "Its runs, timed or not, include those on the perfect crystal, and the semilocal search for the defect's structures."]}}